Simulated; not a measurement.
{"formula": "CrAs", "space_group": "Pnma", "property": "the elastic constants, and the bulk, shear and Young's moduli", "method": {"name": "small strains, starting from the crystal as relaxed in revTPSS", "program": "VASP 6.6.1", "run_in": "revTPSS", "as_run": ["VASP strained the relaxed crystal, in revTPSS."], "in_general": "The cell is strained slightly along each independent direction, its atoms are relaxed, and the elastic constants are read from the stresses, in the ground state's own method and magnetic order. The moduli are Hill's means for a dense polycrystal at 0 K. They say how a perfect crystal gives at first, and nothing of when it yields or breaks. Our DFT code, VASP or ABINIT gives the forces and stresses, and our own scripts fit the constants to them. Outside our DFT code they also relax the atoms, and they correct VASP's stress for its cutoff."}, "notes": ["VASP strained the relaxed crystal, in revTPSS."], "structure": {"cell": {"a": 5.555, "b": 3.59, "c": 6.072}, "sites": [["Cr", "4c", 0.007, 0.25, 0.2076], ["As", "4c", 0.2061, 0.25, 0.5857]], "relaxed_in": "revTPSS", "starting_structure": "a measured one from the Crystallography Open Database"}, "values": {"bulk_modulus_in_GPa": null, "shear_modulus_in_GPa": null, "Young's_modulus_in_GPa": null}, "notes_on_the_results": {"notes": ["Stiffness: no result. A strained cell's calculation didn't finish."]}, "run_times": {"this_calculation": ["The learned potential PET-OMat, finite-difference Hessian to precondition DFT's relaxation, 5 runs (16 atoms): 12 to 13 s each on 4 vCPUs (AMD EPYC), summing to 61 s.", "VASP, revTPSS relaxation in a fixed cell for the elastic constants, 4 runs (16 atoms, 504 k-points, spin-polarised): from 80 min (4 steps) to 2.9 h (6 steps) on 32 vCPUs, summing to 7.6 h.", "VASP, revTPSS relaxation in a fixed cell for the elastic constants, unfinished (16 atoms, 504 k-points, spin-polarised): 5.0 h on 32 vCPUs (AMD EPYC).", "Together these used 404 vCPU-hours."]}}